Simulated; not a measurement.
{"material": "amorphous SiO₂/largely crystalline HfO₂ with an oxide layer of 50% La and 50% Zr, at 3.6×10¹⁴ cations/cm²", "family": "thinner and thicker dipole layers between amorphous silica and largely crystalline hafnia", "design": {"dopant": "La", "codopant": "Zr", "share": 50, "cations": 4}, "added_cations_1e14_per_cm2": {"La": 1.81, "Zr": 1.81}, "method": "Learned potentials made this structure. NEP89 quenched the two films, and PET-MAD relaxed them, and then, with every mass set to 25 u, melted the middle of the stack at 5000 K, held it at 3200 K for 4.5 ps, cooled it to 1400 K in 9 ps and then to 100 K, and relaxed it. r²SCAN at 500 eV (PAW, Γ point, dipole correction) then relaxed it for up to 12 steps, towards 0.12 eV/Å. Atoms tagged 0 stayed where the potentials put them, and those tagged 2 moved as one body. The undoped stacks' and crystalline oxides' values were calculated beforehand in the DFT code, with the same PAW files. A threshold shift is the vacuum step of a blank, which is the same stack with a layer of HfO₂, less this stack's. The blank's layer has as many cations as this one. What HSE06 adds to the blank is taken from a blank with eight. No cell was tested for whether bonds still join the silica to the hafnia.", "check_against_measurements": "At this dose the method failed its check. With La, Al and Y, mean shifts from the blank were 0.165 V off, where predicting no shift gives 0.166, though the three came out in the measured order. From the stack with no layer, which wasn't the check's zero, they were 0.05 V off. The measured values were interpolated or scaled from other doses, and the other elements and quantities are unchecked at this one. Measured with La alone, in other stacks: −55 mV for each 10¹⁴/cm² (Suarez-Segovia et al., IEEE Electron Device Letters), and −0.35 V from a cap of unknown dose (Sato et al., VLSI Symposium 2008). No measured shift was compared for Zr.", "limits": "There is no silicon channel, gate metal or fixed charge, and the layer was put at the interface by hand. The potentials have no explicit long-range electrostatics. PET-MAD's energies favour large dipoles more than r²SCAN's do, so it probably exaggerates differences between layers. The slab's free faces can set its gap. The melt's height is fixed by an assumed volume for each oxide, which the added thickness mostly repeats.", "note": "This is one small glass. Its step scatters from glass to glass by 0.6 to 1.2 V, depending on the layer, so only the mean of many is a prediction. A state's shares are as the DFT code divides it among the atoms, and another division would give other shares.", "zero_of_the_shifts": "The blank only adds HfO₂ to HfO₂, which should shift nothing, yet its vacuum step lies 0.21 ± 0.05 V from that of the stack with no layer, for an unknown cause. So the zero of these shifts is unsure by about that much, and those from the blank were mostly more negative than the measured ones.", "threshold_shift_of_all_cells_V": {"mean": -0.257, "standard_error": 0.071, "cells": 127, "mean_from_the_stack_with_no_layer": -0.046}, "r2SCAN": {"vacuum_step_hafnia_less_silica_eV": -0.469, "slab_gap_eV": 3.855, "highest_filled_state_shares": {"O": 0.95, "Si": 0.0, "Hf": 0.04, "Zr": 0.0, "La": 0.0}, "lowest_empty_state_shares": {"O": 0.35, "Si": 0.01, "Hf": 0.26, "Zr": 0.18, "La": 0.21}, "threshold_shift_V": -1.397, "largest_force_left_eV_per_angstrom": 0.069, "dopants": {"La": {"effective_coordination_number": 5.06, "oxygen_bond_angstrom": 2.427, "share_of_its_oxygens_on_Si": 0.08, "share_of_its_oxygens_on_Hf": 1.0}, "Zr": {"effective_coordination_number": 4.64, "oxygen_bond_angstrom": 2.06, "share_of_its_oxygens_on_Si": 0.1, "share_of_its_oxygens_on_Hf": 0.9}}, "Si_O_Si_bridges": 46, "oxygens_on_one_Si": 4, "O_O_bonds": 0}, "structure_from_the_learned_potentials": {"cell_angstrom": [10.5, 10.5, 28.0], "elements": "O Si O O Si Si O O O O O Si O Si O Si O O Si O O O O Si Si O Si O Si O Si O O O Si Si O O Si O O O Si O Si O Si Si Si O O O Si Si O O O Si O O O O O O O Si O O O O O O O O O Hf Hf O O O O O O O O Hf O O O O O O O Hf O O O O O O Hf Hf O O O O Hf O Hf Hf O O O Hf Hf O O O O Hf O O O Hf O Hf O O O Hf Hf Hf O Hf O Hf O Hf Hf Hf Hf O O Hf O O Zr O O O Zr O La La O", "tags": "10000011001001100010110110111100101010111001000100110000111000100000101021221112222212211222121221111221111112211112122111212222222222111122111111111111111", "positions_angstrom": [[8.641, 9.261, 9.648], [5.124, 1.172, 6.236], [5.323, 3.706, 8.574], [8.865, 1.651, 5.939], [7.66, 2.62, 6.458], [10.136, 1.412, 6.909], [8.102, 1.012, 12.251], [3.752, 0.562, 10.488], [8.237, 4.099, 6.205], [4.528, 6.225, 8.58], [1.718, 8.758, 13.235], [8.641, 9.618, 8.066], [7.549, 8.554, 5.214], [3.872, 1.242, 11.995], [3.168, 2.717, 11.956], [0.167, 6.698, 8.6], [8.772, 8.165, 7.364], [3.753, 8.69, 9.041], [2.916, 10.034, 9.501], [9.89, 0.076, 7.787], [9.74, 3.987, 10.275], [5.426, 1.462, 12.409], [0.75, 8.021, 7.804], [9.15, 8.138, 10.719], [0.977, 9.5, 12.012], [2.434, 0.303, 8.1], [6.384, 8.128, 11.456], [7.892, 7.53, 11.497], [2.339, 3.645, 10.932], [3.334, 4.486, 10.01], [5.025, 7.752, 8.625], [9.002, 6.321, 5.396], [6.468, 1.645, 10.177], [10.246, 2.674, 7.938], [9.645, 1.343, 11.904], [6.013, 2.256, 8.771], [10.047, 8.763, 11.874], [3.163, 4.462, 7.177], [10.407, 2.703, 9.531], [1.282, 4.581, 11.802], [6.384, 9.747, 11.476], [3.552, 1.296, 5.856], [1.809, 5.321, 6.874], [8.337, 3.467, 15.137], [9.44, 5.14, 6.424], [1.423, 5.681, 8.427], [2.34, 0.419, 6.49], [10.162, 4.261, 11.826], [8.935, 7.883, 5.755], [7.305, 10.165, 7.341], [1.701, 9.583, 10.538], [9.991, 2.79, 12.648], [4.047, 4.688, 8.569], [1.264, 8.144, 6.255], [5.156, 1.198, 7.874], [0.493, 4.634, 6.154], [5.975, 7.779, 9.919], [6.63, 0.824, 11.562], [9.749, 1.426, 10.292], [9.471, 5.82, 7.901], [0.996, 1.225, 6.084], [10.416, 8.448, 5.351], [9.152, 5.288, 12.489], [2.024, 6.709, 6.008], [6.22, 2.295, 5.746], [6.49, 9.203, 6.293], [7.465, 2.416, 8.062], [5.609, 8.139, 7.149], [10.145, 7.043, 10.057], [2.268, 9.375, 5.967], [1.475, 2.699, 9.938], [5.518, 10.246, 5.558], [4.425, 5.092, 22.736], [2.916, 2.815, 17.721], [6.909, 10.341, 20.968], [8.384, 3.341, 22.355], [9.989, 6.885, 18.422], [5.225, 1.626, 19.102], [9.126, 8.381, 17.329], [1.659, 3.338, 20.969], [4.427, 8.59, 22.732], [6.906, 3.342, 20.972], [9.632, 3.35, 20.768], [4.427, 1.591, 22.733], [6.952, 5.938, 15.172], [5.794, 5.092, 21.262], [4.384, 10.343, 20.775], [0.182, 3.254, 16.955], [5.697, 8.592, 19.131], [1.659, 6.838, 20.971], [1.985, 1.586, 22.783], [9.679, 1.593, 22.721], [0.37, 0.469, 12.5], [0.546, 5.088, 21.254], [1.71, 1.738, 15.067], [7.239, 8.592, 22.784], [1.984, 5.086, 22.784], [7.908, 2.651, 17.816], [3.305, 8.818, 18.266], [5.339, 1.971, 15.139], [10.309, 2.59, 15.106], [0.549, 8.587, 21.252], [4.381, 6.843, 20.777], [7.257, 8.86, 14.972], [9.675, 7.235, 14.751], [0.873, 9.418, 15.76], [1.754, 4.619, 17.424], [0.927, 6.446, 16.983], [9.189, 9.09, 15.57], [0.549, 1.587, 21.251], [7.24, 1.59, 22.782], [6.404, 0.192, 17.051], [2.756, 4.508, 15.672], [7.115, 1.819, 16.154], [4.509, 3.508, 18.725], [1.985, 8.589, 22.783], [9.022, 0.869, 15.527], [6.908, 6.841, 20.973], [1.662, 10.339, 20.966], [8.81, 5.38, 14.43], [3.237, 5.312, 18.577], [5.759, 5.179, 19.087], [9.678, 5.094, 22.728], [9.571, 3.209, 18.669], [9.679, 8.59, 22.724], [8.385, 6.839, 22.356], [4.379, 3.346, 20.778], [9.632, 6.842, 20.767], [7.237, 5.091, 22.786], [3.13, 3.337, 22.362], [8.386, 10.34, 22.353], [5.796, 1.59, 21.261], [9.635, 10.342, 20.767], [3.132, 10.337, 22.359], [0.565, 8.418, 19.165], [6.655, 5.293, 17.174], [0.257, 1.66, 19.108], [4.291, 7.154, 18.66], [3.131, 6.837, 22.362], [5.797, 8.592, 21.261], [4.929, 10.299, 18.26], [8.496, 5.515, 17.874], [0.333, 4.946, 19.068], [2.627, 9.988, 14.844], [5.63, 7.563, 12.771], [5.359, 6.854, 16.94], [3.553, 2.505, 15.756], [3.244, 0.389, 13.184], [3.785, 8.349, 15.029], [3.469, 0.375, 16.609], [5.755, 7.673, 14.818], [0.163, 4.607, 14.653], [1.502, 6.705, 14.716], [1.286, 10.234, 18.097], [5.528, 3.628, 16.964]]}, "structure_after_r2SCAN": {"cell_angstrom": [10.5, 10.5, 28.0], "elements": "O Si O O Si Si O O O O O Si O Si O Si O O Si O O O O Si Si O Si O Si O Si O O O Si Si O O Si O O O Si O Si O Si Si Si O O O Si Si O O O Si O O O O O O O Si O O O O O O O O O Hf Hf O O O O O O O O Hf O O O O O O O Hf O O O O O O Hf Hf O O O O Hf O Hf Hf O O O Hf Hf O O O O Hf O O O Hf O Hf O O O Hf Hf Hf O Hf O Hf O Hf Hf Hf Hf O O Hf O O Zr O O O Zr O La La O", "tags": "10000011001001100010110110111100101010111001000100110000111000100000101021221112222212211222121221111221111112211112122111212222222222111122111111111111111", "positions_angstrom": [[8.611, 9.284, 9.639], [5.124, 1.172, 6.236], [5.323, 3.706, 8.574], [8.865, 1.651, 5.939], [7.66, 2.62, 6.458], [10.136, 1.412, 6.909], [8.084, 1.048, 12.262], [3.777, 0.623, 10.445], [8.237, 4.099, 6.205], [4.528, 6.225, 8.58], [1.727, 8.914, 13.155], [8.641, 9.618, 8.066], [7.549, 8.554, 5.214], [3.886, 1.337, 11.938], [3.213, 2.824, 11.916], [0.167, 6.698, 8.6], [8.772, 8.165, 7.364], [3.753, 8.69, 9.041], [2.945, 10.063, 9.488], [9.89, 0.076, 7.787], [9.764, 4.047, 10.173], [5.428, 1.504, 12.403], [0.75, 8.021, 7.804], [9.139, 8.182, 10.715], [0.964, 9.628, 11.946], [2.434, 0.303, 8.1], [6.362, 8.207, 11.409], [7.879, 7.64, 11.543], [2.312, 3.684, 10.902], [3.298, 4.52, 9.977], [5.025, 7.752, 8.625], [9.002, 6.321, 5.396], [6.479, 1.71, 10.186], [10.246, 2.674, 7.938], [9.602, 1.435, 11.891], [6.013, 2.256, 8.771], [10.057, 8.86, 11.814], [3.163, 4.462, 7.177], [10.404, 2.717, 9.521], [1.257, 4.648, 11.725], [6.357, 9.819, 11.369], [3.552, 1.296, 5.856], [1.809, 5.321, 6.874], [8.295, 3.897, 14.978], [9.44, 5.14, 6.424], [1.423, 5.681, 8.427], [2.34, 0.419, 6.49], [10.128, 4.368, 11.728], [8.935, 7.883, 5.755], [7.305, 10.165, 7.341], [1.701, 9.659, 10.486], [9.914, 2.919, 12.572], [4.047, 4.688, 8.569], [1.264, 8.144, 6.255], [5.156, 1.198, 7.874], [0.493, 4.634, 6.154], [6.022, 7.797, 9.874], [6.628, 0.871, 11.557], [9.678, 1.482, 10.276], [9.471, 5.82, 7.901], [0.996, 1.225, 6.084], [10.416, 8.448, 5.351], [9.073, 5.433, 12.229], [2.024, 6.709, 6.008], [6.22, 2.295, 5.746], [6.49, 9.203, 6.293], [7.465, 2.416, 8.062], [5.609, 8.139, 7.149], [10.119, 7.077, 10.042], [2.268, 9.375, 5.967], [1.466, 2.674, 9.953], [5.518, 10.246, 5.558], [4.531, 5.627, 22.48], [3.059, 3.289, 17.484], [7.015, 10.876, 20.713], [8.49, 3.876, 22.1], [10.099, 7.329, 18.206], [5.332, 2.129, 18.846], [8.978, 8.555, 17.06], [1.765, 3.873, 20.714], [4.533, 9.125, 22.477], [7.012, 3.877, 20.717], [9.738, 3.885, 20.512], [4.533, 2.126, 22.477], [7.013, 6.375, 15.012], [5.9, 5.627, 21.007], [4.49, 10.878, 20.52], [0.237, 3.734, 16.738], [5.776, 9.101, 18.879], [1.765, 7.373, 20.716], [2.091, 2.121, 22.527], [9.785, 2.128, 22.466], [0.357, 0.584, 12.44], [0.652, 5.623, 20.999], [1.6, 2.079, 14.843], [7.345, 9.127, 22.528], [2.09, 5.621, 22.529], [8.077, 2.841, 17.656], [3.349, 9.307, 18.103], [5.248, 2.502, 14.992], [10.242, 2.936, 14.959], [0.655, 9.122, 20.997], [4.487, 7.378, 20.522], [7.265, 9.254, 14.669], [9.676, 7.566, 14.498], [0.768, 9.822, 15.647], [1.835, 5.044, 17.272], [0.991, 6.836, 16.732], [9.174, 9.38, 15.356], [0.655, 2.122, 20.996], [7.346, 2.125, 22.527], [6.341, 0.612, 16.749], [2.725, 4.894, 15.423], [7.088, 2.303, 15.981], [4.67, 4.007, 18.464], [2.091, 9.124, 22.528], [8.991, 1.287, 15.301], [7.014, 7.376, 20.718], [1.768, 10.874, 20.711], [8.778, 5.746, 14.153], [3.372, 5.793, 18.304], [5.857, 5.726, 18.865], [9.784, 5.628, 22.473], [9.593, 3.726, 18.431], [9.785, 9.124, 22.468], [8.491, 7.374, 22.101], [4.485, 3.881, 20.522], [9.738, 7.377, 20.512], [7.343, 5.626, 22.53], [3.236, 3.872, 22.106], [8.492, 10.874, 22.098], [5.902, 2.125, 21.006], [9.741, 10.877, 20.512], [3.238, 10.872, 22.104], [0.584, 8.924, 18.878], [6.826, 5.826, 17.018], [0.407, 2.229, 18.89], [4.361, 7.655, 18.437], [3.237, 7.372, 22.106], [5.903, 9.126, 21.005], [4.96, 10.778, 18.055], [8.654, 5.758, 17.793], [0.5, 5.462, 18.86], [2.568, 10.219, 14.779], [5.534, 7.686, 12.679], [5.474, 7.358, 16.75], [3.41, 2.86, 15.486], [3.186, 0.543, 13.106], [3.766, 8.646, 14.953], [3.394, 0.79, 16.4], [5.758, 8.056, 14.707], [0.106, 4.936, 14.334], [1.54, 6.87, 14.469], [1.309, 10.814, 17.926], [5.886, 4.105, 16.833]]}, "run_times": ["melt and quench of 2 cells with the learned potential PET-MAD, 64 runs (155 atoms): 3,767 to 5,596 s each on 4 vCPUs (AMD EPYC, Intel Xeon).", "r²SCAN relaxation, 128 runs (155 atoms): 109 to 782 s each on 16 vCPUs (AMD EPYC, Intel Xeon).", "HSE06 single point, 3 runs (155 atoms): 532 to 714 s each on 16 vCPUs (AMD EPYC, Intel Xeon)."]}